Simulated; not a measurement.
{"formula": "YBi3O6", "space_group": "R-3", "property": "phonon spectrum", "method": {"name": "harmonic phonons by finite displacements in r²SCAN", "program": "Our DFT code for the forces and phonopy 4.13 for the interpolation, with our own scripts for the force constants and sums", "known_error": "In our tests of r²SCAN, 11 of 136 crystals with a measured structure had an imaginary mode, and in 7 crystals whose lowest mode was at 20i to 73i cm⁻¹, VASP's lay within 9 cm⁻¹ of it."}, "notes": ["The force constants are from frozen waves at 4 distinct wavevectors, on a superlattice that is at least 14 Å across.", "The LO–TO splitting is from Born charges and ε∞ found by perturbation theory in our DFT code with r²SCAN.", "The optical frequencies at Γ are without the shift of the longitudinal modes.", "The zone's boundary is listed only where a wave doubles the cell.", "The dispersion's lines are in the reciprocal axes of the conventional cell, and run from Γ up to the wave that doubles the primitive cell. A point with * is interpolated, which is least sure for the lowest branches, and can make a real mode imaginary. At ζ = 0 the longitudinal modes have their shift for that direction. A mode with * that lies below the lowest calculated one may be the interpolation's own error.", "A negative frequency is an imaginary one.", "Wavevectors q are in the reciprocal axes of the conventional cell.", "The vibrations are calculated without spin–orbit coupling, which can shift them with such heavy atoms.", "The remaining notes are on the crystal's structure and ground state.", "With spin–orbit coupling a gap in r²SCAN is usually too narrow, so it needn't be nearer the real one than the gap without."], "caution": "Some of these results are doubtful; see the notes after them.", "values": {"has_imaginary_modes": true, "most_imaginary_frequency_cm-1": -56, "most_imaginary_at": "q = (0, 0, 3/2)", "highest_frequency_cm-1": 652, "optical_frequencies_at_gamma_cm-1": [44, 44, 44, 65, 65, 75, 76, 76, 77, 98, 105, 105, 114, 114, 122, 132, 132, 138, 160, 160, 183, 183, 184, 191, 191, 191, 219, 230, 230, 235, 236, 236, 261, 270, 270, 288, 288, 292, 332, 332, 340, 352, 357, 357, 365, 399, 406, 406, 446, 446, 498, 502, 554, 554, 559, 559, 623], "highest_longitudinal_frequency_at_gamma_cm-1": 630, "frequencies_at_zone_boundary_cm-1": {"q = (0, 0, 3/2)": [-56, 28, 28, 52, 57, 59, 59, 74, 78, 78, 80, 80, 86, 86, 102, 102, 106, 118, 118, 118, 126, 126, 147, 161, 167, 167, 179, 184, 184, 207, 218, 218, 235, 242, 242, 284, 284, 292, 292, 292, 322, 327, 335, 335, 351, 351, 381, 390, 432, 432, 448, 448, 451, 486, 541, 556, 556, 556, 556, 652], "q = (0, 1/2, 1)": [-44, -38, 46, 46, 52, 53, 66, 68, 70, 74, 78, 89, 94, 94, 98, 102, 106, 109, 117, 132, 146, 148, 157, 158, 169, 173, 175, 195, 204, 208, 214, 226, 237, 242, 245, 263, 278, 291, 293, 296, 314, 332, 339, 353, 358, 360, 365, 394, 404, 429, 432, 437, 461, 501, 536, 542, 558, 562, 570, 645], "q = (1/2, 0, 1/2)": [27, 27, 40, 48, 51, 59, 61, 62, 69, 73, 81, 83, 89, 94, 104, 113, 115, 125, 126, 135, 135, 146, 159, 166, 174, 175, 189, 203, 204, 212, 214, 232, 238, 242, 254, 261, 275, 280, 286, 307, 326, 333, 339, 345, 355, 358, 370, 384, 410, 414, 420, 442, 448, 496, 541, 557, 561, 567, 572, 634]}, "dispersion_cm-1": {"(ζ, 0, 0)": {"ζ = 0": [0, 0, 0, 44, 44, 46, 65, 65, 75, 76, 77, 80, 98, 105, 105, 114, 122, 132, 132, 138, 146, 160, 175, 183, 183, 184, 191, 191, 204, 219, 230, 230, 235, 236, 240, 261, 270, 288, 288, 292, 320, 333, 340, 352, 357, 357, 365, 399, 403, 406, 446, 446, 466, 498, 502, 554, 559, 559, 580, 623], "ζ = 3/4*": [-66, 36, 40, 48, 54, 57, 59, 68, 74, 75, 82, 84, 87, 96, 101, 102, 107, 114, 126, 128, 138, 144, 155, 159, 164, 179, 187, 195, 205, 208, 214, 217, 237, 251, 257, 263, 277, 284, 294, 301, 313, 330, 337, 342, 349, 359, 371, 388, 418, 427, 429, 445, 458, 501, 532, 552, 556, 560, 565, 647], "ζ = 7/8*": [-68, 35, 43, 48, 52, 54, 60, 67, 71, 82, 85, 86, 89, 94, 97, 103, 109, 113, 121, 130, 135, 144, 151, 160, 165, 177, 189, 195, 205, 207, 211, 214, 238, 253, 257, 269, 275, 287, 294, 301, 304, 332, 336, 340, 349, 354, 373, 387, 423, 428, 429, 446, 454, 501, 541, 550, 555, 557, 562, 649], "ζ = 3/2": [-44, -38, 46, 46, 52, 53, 66, 68, 70, 74, 78, 89, 94, 94, 98, 102, 106, 109, 117, 132, 146, 148, 157, 158, 169, 173, 175, 195, 204, 208, 214, 226, 237, 242, 245, 263, 278, 291, 293, 296, 314, 332, 339, 353, 358, 360, 365, 394, 404, 429, 432, 437, 461, 501, 536, 542, 558, 562, 570, 645]}, "(ζ, ζ, 0)": {"ζ = 0": [0, 0, 0, 44, 44, 46, 65, 65, 75, 76, 77, 80, 98, 105, 105, 114, 122, 132, 132, 138, 146, 160, 175, 183, 183, 184, 191, 191, 204, 219, 230, 230, 235, 236, 240, 261, 270, 288, 288, 292, 320, 333, 340, 352, 357, 357, 365, 399, 403, 406, 446, 446, 466, 498, 502, 554, 559, 559, 580, 623], "ζ = 1/3*": [-28, 26, 36, 42, 48, 53, 63, 66, 71, 76, 79, 81, 89, 96, 101, 107, 112, 114, 124, 129, 147, 152, 157, 163, 168, 175, 180, 197, 202, 205, 218, 231, 233, 244, 246, 262, 278, 284, 296, 303, 315, 330, 342, 352, 356, 359, 369, 392, 407, 423, 434, 438, 465, 500, 518, 549, 561, 565, 570, 640], "ζ = 1/2": [-44, -38, 46, 46, 52, 53, 66, 68, 70, 74, 78, 89, 94, 94, 98, 102, 106, 109, 117, 132, 146, 148, 157, 158, 169, 173, 175, 195, 204, 208, 214, 226, 237, 242, 245, 263, 278, 291, 293, 296, 314, 332, 339, 353, 358, 360, 365, 394, 404, 429, 432, 437, 461, 501, 536, 542, 558, 562, 570, 645]}, "(0, 0, ζ)": {"ζ = 0": [0, 0, 0, 44, 44, 51, 65, 65, 75, 76, 76, 77, 98, 105, 105, 114, 114, 122, 132, 132, 147, 160, 160, 183, 183, 184, 191, 191, 193, 222, 230, 230, 236, 236, 261, 270, 270, 274, 288, 288, 292, 333, 333, 352, 357, 357, 362, 365, 405, 406, 406, 446, 446, 502, 554, 554, 559, 559, 623, 630], "ζ = 3/4*": [-47, 36, 36, 48, 48, 49, 66, 71, 71, 78, 78, 84, 95, 95, 100, 107, 114, 114, 134, 134, 136, 144, 144, 170, 170, 181, 200, 200, 207, 214, 214, 217, 243, 251, 251, 274, 274, 285, 292, 292, 297, 332, 332, 347, 352, 352, 369, 381, 415, 421, 421, 451, 451, 505, 549, 549, 559, 559, 563, 648], "ζ = 9/8*": [-68, 38, 38, 48, 56, 56, 64, 67, 67, 84, 87, 87, 91, 91, 95, 101, 101, 120, 120, 123, 134, 143, 143, 163, 163, 173, 190, 190, 199, 208, 211, 211, 238, 252, 252, 277, 277, 292, 295, 295, 307, 334, 334, 337, 350, 350, 376, 388, 429, 429, 436, 449, 449, 497, 543, 552, 552, 559, 559, 651], "ζ = 3/2": [-56, 28, 28, 52, 57, 59, 59, 74, 78, 78, 80, 80, 86, 86, 102, 102, 106, 118, 118, 118, 126, 126, 147, 161, 167, 167, 179, 184, 184, 207, 218, 218, 235, 242, 242, 284, 284, 292, 292, 292, 322, 327, 335, 335, 351, 351, 381, 390, 432, 432, 448, 448, 451, 486, 541, 556, 556, 556, 556, 652]}}, "density_of_states": {"bin_width_cm-1": 40, "percent_of_modes": [3, 14, 12, 8, 9, 8, 7, 6, 8, 4, 5, 3, 2, 5, 3, 1, 1], "percent_imaginary": 1.5}, "mean_frequency_cm-1": null, "zero_point_energy_meV_per_atom": null, "vibrational_entropy_J_per_K_mol_atoms": null, "isochoric_heat_capacity_J_per_K_mol_atoms": null}, "structure": {"cell": {"a": 10.379, "c": 11.126}, "sites": [["Y", "3a", 0, 0, 0], ["Y", "3b", 0, 0, 0.5], ["Bi", "18f", 0.0496, 0.2561, 0.2078], ["O", "18f", 0.0212, 0.1739, 0.8649], ["O", "18f", 0.0517, 0.2044, 0.3917]], "relaxed_in": "r²SCAN", "starting_structure": "a calculated one from the Materials Project"}, "ground_state": {"method": "r²SCAN", "program": "our DFT code", "energy_above_hull_meV_per_atom": 88, "magnetic_order": "none"}, "notes_on_the_results": {"notes": ["There are imaginary modes at 2 of the 4 wavevectors that were calculated. The lowest calculated mode is 56i cm⁻¹ at q = (0, 0, 3/2). It has 56% of its kinetic energy on Bi and 41% on O, and moves the atoms mostly perpendicular to c. O moves furthest. So the crystal would distort at 0 K, unless zero-point motion prevents it. Heat can make such a structure stable, which harmonic phonons can't show.", "The sums over the modes don't count as values, since they need every mode to be real. With every imaginary mode, which is 1.5% of all, taken as a real one of the same size, the sums over the zone give a mean frequency of 246 cm⁻¹, a zero-point energy of 45.8 meV per atom, and at 298 K an entropy of 29.5 and a heat capacity of 21.5 J/(K·mol of atoms). The lowest gap in the spectrum runs from 468 to 486 cm⁻¹.", "The remaining notes are on the crystal's structure and ground state.", "Without spin–orbit coupling, a wide gap in r²SCAN of an oxide of Bi is typically within about 10% of the measured edge of absorption."]}, "run_times": {"this_property": ["Our DFT code, r²SCAN single point (20 atoms, 4×4×4 k-mesh): 24 s on 4 vCPUs (AMD EPYC).", "Our DFT code, r²SCAN single point, 95 runs: from 9 s (20 atoms, 4×4×4 k-mesh) to 49 s (40 atoms, 32 k-points) on 16 vCPUs (AMD EPYC), summing to 52 min.", "Our DFT code, r²SCAN DFPT permittivity and Born charges with their ground state (20 atoms, 54 k-points, further k-points of its own for the field's response): 11 s on 16 vCPUs (AMD EPYC).", "phonopy, phonon spectrum and thermal properties from given force constants (20 atoms): 4 s on 4 vCPUs (AMD EPYC).", "phonopy, phonon density of states from given force constants (20 atoms): 2 s on 4 vCPUs (AMD EPYC).", "phonopy, phonon dispersion from given force constants (20 atoms): 1 s on 4 vCPUs (AMD EPYC).", "Together these used 14 vCPU-hours."]}}